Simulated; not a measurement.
{"formula": "Y3FeAlS7", "space_group": "P6_3", "property": "relaxed structure and formation energy", "method": {"name": "r²SCAN", "program": "dft", "known_error": "On compounds other than oxides and halides in our tests, it missed measured formation enthalpies by 0.06 eV per atom and volumes by 1.6% on average. Its competing phases and elements may have used one too. Put on one zero, their energies agreed within 0.13 meV per atom in nine of ten, but about one magnetic run in fifty ended in another state."}, "notes": ["A learned potential took the relaxation's first steps, and DFT finished it. No distortion of lower symmetry was looked for, except any that an order of spins or orbitals brings, so the crystal may be unstable against one.", "The hull is built from a list of measured and predicted phases of these elements, in the same method. Most of those were relaxed by a learned potential and then loosely by DFT, which in a few left the potential's cell as it was.", "In our tests the cohesive energies of 22 transition metals missed by 0.4 eV per atom on average, and a compound carries its elements' errors in proportion.", "A label such as S1 counts that element's sites, in the structure's order.", "Our list of phases has no other structure of this formula, so none was compared.", "r²SCAN can choose the wrong magnetic order, or give one to a crystal that really has none."], "caution": "Some of these results are doubtful; see the notes after them.", "structure": {"cell": {"a": 9.622, "c": 6.144}, "sites": [["Y", "6c", 0.153, 0.3779, 0], ["Fe", "2a", 0, 0, 0.3289], ["Al", "2b", "1/3", "2/3", 0.4247], ["S", "2b", "1/3", "2/3", 0.7878], ["S", "6c", 0.0917, 0.5709, 0.2698], ["S", "6c", 0.1021, 0.2375, 0.5885]], "relaxed_in": "r²SCAN", "before_relaxation": {"source": "a calculated one from the Materials Project", "space_group": "P6_3", "cell": {"a": 9.517, "c": 6.196}, "sites": [["Y", "6c", 0.1529, 0.3745, 0], ["Fe", "2a", 0, 0, 0.3481], ["Al", "2b", "1/3", "2/3", 0.4274], ["S", "2b", "1/3", "2/3", 0.7885], ["S", "6c", 0.0889, 0.57, 0.2732], ["S", "6c", 0.0917, 0.2152, 0.6027]]}}, "values": {"formation_energy_eV_per_atom": -1.85, "energy_above_hull_meV_per_atom": 18, "cohesive_energy_eV_per_atom": 5.29, "band_gap_eV": 0.71, "gap_is_direct": false, "least_direct_gap_eV": 0.9, "density_g_per_cm3": 3.87, "volume_Å3_per_atom": 20.53, "magnetic_order": "antiferromagnetic", "kind_of_order_is_decided_in_this_method": false, "net_moment_μB_per_formula_unit": 0.0, "dimensions_of_bonding": 3, "is_polar": true, "nearest_neighbours_Å": {"Al–S": 2.23, "Fe–S": 2.47, "Y–S": 2.76}, "neighbours": {"Y": "7 S at 2.76 to 2.99 Å [2 more S at 3.81 to 3.90 Å]", "Fe": "6 S (3 at 2.47 and 3 at 2.55 Å) [FeS₆ octahedron, angles 85 to 94°]", "Al": "4 S (1 at 2.23 and 3 at 2.24 Å) [AlS₄ tetrahedron, angles 103 to 115°]", "S1": "1 Al at 2.23 Å and 3 Y at 2.76 Å", "S2": "1 Al at 2.24 Å and 3 Y (1 at 2.76, 1 at 2.84 and 1 at 2.99 Å)", "S3": "2 Fe at 2.47 and 2.55 Å and 3 Y (1 at 2.77, 1 at 2.79 and 1 at 2.88 Å)"}, "shortest_distances_of_other_pairs_Å": {"Fe–Fe": 3.07, "Y–Fe": 3.34, "Y–Al": 3.57}, "lowest_mixture_of_other_formulas": [{"formula": "Y3AlS6", "space_group": "Cmc2_1", "share_of_atoms": 0.833, "formation_energy_eV_per_atom": -2.131, "structure_is_by_analogy": true}, {"formula": "FeS", "space_group": "P4/nmm", "share_of_atoms": 0.167, "formation_energy_eV_per_atom": -0.55, "structure_is_from": "the Materials Project"}], "energy_above_that_mixture_meV_per_atom": 18}, "notes_on_the_results": {"notes": ["Through its 7 S, Y shares a face with 1 Fe, edges with 4 Y, 1 Fe and 1 Al, and corners with 6 Y, 1 Fe and 2 Al. Through its 6 S, Fe shares faces with 3 Y and 2 Fe, edges with 3 Y, and corners with 3 Y. Through its 4 S, Al shares edges with 3 Y, and corners with 6 Y.", "The formation energy is relative to hcp Y (ferromagnetic in r²SCAN, unlike the real metal; the moments lower that metal by about 40 meV per Y atom), ferromagnetic bcc Fe, fcc Al and orthorhombic S₈.", "The relaxed crystal is itself among the listed phases, one from the Materials Project, and the Materials Project or the COD lists a sample in its space group.", "The magnetic order is undecided, since the states that were compared may fill their orbitals differently.", "A distortion to a lower symmetry strains the crystal by up to 0.5% and shifts atoms by up to 0.04 Å, which is averaged out in the structure that is given. Before that averaging, Fe has 6 S at 2.46 to 2.55 Å.", "The band gap is indirect, from M to L. The least direct gap lies at M.", "Without a U, the gap in r²SCAN of a compound with moments on an open d shell can be several times too narrow."]}, "run_times": {"relaxation_and_ground_state": ["The learned potential PET-OMat, first guess at the structure, which DFT may not use (24 atoms): 13 s on 4 vCPUs (AMD EPYC).", "r²SCAN single point (24 atoms, 36 k-points, spin-polarised): 70 s on 4 vCPUs (AMD EPYC).", "r²SCAN single point, 6 runs (spin-polarised): from 18 s (24 atoms, 45 k-points, light settings) to 95 s (48 atoms, 4×4×4 k-mesh, light settings) on 16 vCPUs (AMD EPYC), summing to 5.0 min.", "r²SCAN relaxation (24 atoms, 96 k-points, spin-polarised, 8 steps): 3.9 min on 16 vCPUs (AMD EPYC).", "r²SCAN single point, 20 runs: from 12 s (24 atoms, 112 k-points, light settings) to 3.9 min (48 atoms, 64 k-points, spin-polarised, light settings) on 16 vCPUs (AMD EPYC), summing to 21 min.", "r²SCAN relaxation, 5 runs (spin-polarised): from 77 s (48 atoms, 24 k-points, 5 steps) to 2.1 min (48 atoms, 24 k-points, 7 steps) on 16 vCPUs (AMD EPYC), summing to 8.7 min.", "r²SCAN single point with band energies, 2 runs (24 atoms, 80 k-points, spin-polarised): 88 s (bands at 14 k-points) and 2.7 min (bands at 152 k-points) on 16 vCPUs (AMD EPYC).", "Together these used 11 vCPU-hours."]}}